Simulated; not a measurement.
{"formula": "Dy2OsB6", "space_group": "Pbam", "property": "orbital make-up of the electronic states", "method": {"name": "r²SCAN, with Löwdin's projections of the states", "program": "our DFT code", "known_error": "In our tests on 61 crystals, our DFT code and VASP agreed within 0.05 eV on a centre and 1 point on a share nine times in ten, but another choice of orbitals often changes a share by 10 to 60% of itself, and typically moves a centre by 0.1 eV, or by 0.3 for an early metal's d and 0.7 for a metal's p."}, "notes": ["Our DFT code projects the states on free atoms' orbitals, made orthogonal by Löwdin's method, and our own script averages over energy, so counts and shares are approximate.", "A shell's centre is the mean energy of the middle 80% of its filled states, over all its element's atoms, and its marks are the means around their 10% and 90% points. Its count includes its share of the bonds, so a formally empty shell has one too.", "Energies are from the Fermi level, and states are counted down to −12 eV, or −17 for Dy 5d and B 2p. A shell may have gaps between its marks, so its centre is a mean and needn't be a level. Weight in a distant band can pull a mark far out, and the centre too.", "Densities of states are of both spins, and are converged to about 5%, except beside narrow peaks and in dips. Those at the Fermi level are averaged over about 0.1 eV, so beside a steep edge they take in its tail.", "The rest of the states lies in shells that aren't named, such as most elements' outer s, or in no orbital, as between the atoms. Most metals' empty p shells aren't projected on, so their neighbours' counts and shares take in part of that weight.", "The d shell of Dy is wide enough to take in part of the neighbours' states, so its weight in the filled states and at the Fermi level can be too high.", "These states are calculated without spin–orbit coupling, which would split Os 5d.", "The remaining notes are on the crystal's structure and ground state.", "Dy is calculated as trivalent, with its 4f electrons held in the core, so their moment and levels are left out. Its PAW file is pslibrary's, regenerated with an added f projector that was set by agreement with VASP.", "The ground state's values with spin–orbit coupling are our DFT code's without it, plus the changes that VASP finds in r²SCAN, since our DFT code can't add it with our PAW files that hold 4f electrons in the core."], "values": {"filled_shells": {"Dy 5d": {"electrons_per_atom": 2.1, "centre_eV": -4.22, "lower_mark_eV": -9.7, "upper_mark_eV": -1.3}, "Os 5d": {"electrons_per_atom": 6.7, "centre_eV": -3.63, "lower_mark_eV": -7.2, "upper_mark_eV": -1.6}, "B 2p": {"electrons_per_atom": 2.5, "centre_eV": -4.58, "lower_mark_eV": -9.3, "upper_mark_eV": -1.8}}, "states_at_the_fermi_level_per_eV_per_atom": 0.068, "mean_states_per_eV_per_atom_in_ranges_from_the_fermi_level": {"−1.5 to 0 eV": 0.17, "−0.3 to 0 eV": 0.064, "0 to 0.3 eV": 0.098, "0 to 1.5 eV": 0.21}, "shares_at_the_fermi_level_percent": {"Dy 5d": 49, "B 2p": 29, "Os 5d": 17, "the rest": 5}, "states_at_the_fermi_level_per_eV_per_atom_of_its_element": {"Dy 5d": 0.15, "Os 5d": 0.1, "B 2p": 0.029}}, "structure": {"cell": {"a": 9.142, "b": 11.507, "c": 3.653}, "sites": [["Dy", "4g", 0.0559, 0.1265, 0], ["Dy", "4g", 0.1778, 0.4137, 0], ["Os", "4g", 0.1374, 0.6785, 0], ["B", "4h", 0.0163, 0.2869, 0.5], ["B", "4h", 0.0536, 0.5673, 0.5], ["B", "4h", 0.1115, 0.969, 0.5], ["B", "4h", 0.1322, 0.8141, 0.5], ["B", "4h", 0.2097, 0.2328, 0.5], ["B", "4h", 0.2471, 0.58, 0.5]], "relaxed_in": "r²SCAN", "starting_structure": "a calculated one from the Materials Project"}, "ground_state": {"method": "r²SCAN", "program": "our DFT code", "energy_above_hull_meV_per_atom": 0, "magnetic_order_without_4f_moments": "none"}, "notes_on_the_results": {"notes": ["Within 1.5 eV of the Fermi level the density of states, per eV and atom and averaged over about 0.1 eV, is highest (0.36) at −1.40 eV. Within 1.5 eV of the Fermi level it is lowest (0.063) at −0.10 eV."]}, "run_times": {"this_property": ["Our DFT code, r²SCAN single point with density of states (36 atoms, 120 k-points, 864-point k-mesh for the density of states): 1.7 min on 16 vCPUs (AMD EPYC)."]}}